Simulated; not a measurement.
{"formula": "ScMnRuAl", "space_group": "F-43m", "property": "magnetocrystalline anisotropy and orbital moments", "method": {"name": "r²SCAN with spin–orbit coupling, in the projected form, by second variation", "program": "dft", "known_error": "On insulators with first-row d³ or high-spin d⁵ ions in our tests, it missed the measured anisotropy by up to 0.35 meV per magnetic atom. On eight of those in the DFT code, second variation missed by up to 0.13 meV, which was half of that crystal's measured value, and gave the wrong sign for one with a tiny anisotropy. r²SCAN has no unique form for spins that can tilt. On 60 random magnets with small cells, in the DFT code but with older PAW data and coarser k-meshes, the spin–orbit part in its multicollinear form, which we trust less, differed from the projected form's by a median of 21%, and had the other sign for 6. In the projected form, second variation came within 10% of self-consistent runs for 56 of the 58 of those that had both."}, "notes": ["In the calculated order, spins are opposed in half of the Mn–Mn pairs at 4.42 Å and in all at 6.25 Å. The real crystal's pattern can be another.", "The anisotropy is for 0 K, and includes the dipolar energy. We haven't tested the orbital moments against measurements.", "The remaining notes are on the crystal's structure and ground state.", "r²SCAN can choose the wrong magnetic order, or give one to a crystal that really has none."], "caution": "The crystal's structure or ground state is in some doubt; see the notes after the results.", "structure": {"cell": {"a": 6.254}, "sites": [["Sc", "4a", 0, 0, 0], ["Mn", "4c", 0.25, 0.25, 0.25], ["Ru", "4d", 0.75, 0.75, 0.75], ["Al", "4b", 0.5, 0.5, 0.5]], "relaxed_in": "r²SCAN", "starting_structure": "a calculated one from the Open Quantum Materials Database"}, "values": {"anisotropy_constant_MJ_per_m3": 0.045, "anisotropy_energy_meV_per_magnetic_atom": 0.017, "easy_axis": "[1 −1 1]", "direction_is_clear_of_the_known_error": false, "orbital_moments_μB": {"spins along [1 −1 1]": {"Sc": 0.0, "Mn": 0.021, "Ru": -0.003}, "spins along [110]": {"Sc": -0.003, "Mn": 0.021, "Ru": 0.001}}}, "ground_state": {"method": "r²SCAN", "program": "dft", "energy_above_hull_meV_per_atom": 2, "magnetic_order": "antiferromagnetic"}, "notes_on_the_results": {"notes": ["Spin–orbit coupling is added to the collinear state by second variation. In r²SCAN the spin moments within atomic spheres are Mn ±3.65 μB.", "The easy axis comes out as [1 −1 1]. Spins at right angles to it, along [110], cost 0.0173 meV per magnetic atom more, so K = 0.045 MJ/m³, to within about 0.024 from the k-points and their smearing. K is too near its error, so which direction is easier isn't settled. The order has less symmetry than the crystal, and this is for the domain whose spins are reversed by the shortest step along [101] and kept by that along [011].", "In meV per magnetic atom, the energy along [110] less that along [1 −1 1] is made of +0.075 from spin–orbit coupling in second variation and −0.058 from the dipolar fields between the atoms (without a sample's shape). Half the change in each element's spin–orbit energy is Sc +0.001, Mn +0.019, Ru +0.057, Al −0.001. That splits what two elements cause together equally between them, and would add up to the first part if second order were exact.", "Orbital moments are means over a site's atoms, projected on orthogonalised (Löwdin) atomic orbitals, in second variation, and positive where parallel to the atom's spin.", "The dipolar part is summed over the spin density of the run without spin–orbit coupling. It leaves out each atom's field on itself, taking an atom to be all the points that lie nearest to it.", "In its projected form, r²SCAN sees the spin density only along the direction that is being tested, so a tilt of the spins away from that direction has no exchange field.", "The finest k-mesh has 3,136 points, with a smearing of 0.1 eV. The directions are compared by their free energies at that smearing. Summing the second variation by tetrahedra, which have no smearing but converge more slowly with the k-mesh, would make the whole energy along [110] less that along [1 −1 1] −0.0012 meV per magnetic atom, in place of +0.0173. The PAW data and the cutoff, of 528 eV, are the defaults of the DFT code.", "The remaining notes are on the crystal's structure and ground state.", "Calculated moments can open a gap as narrow as this crystal's in one that is really a metal, as r²SCAN's do in TaSe₂, though a real gap may also be wider."]}, "run_times": {"this_property": ["r²SCAN single point (8 atoms, 392 k-points, spin-polarised): 12 s on 4 vCPUs (Intel Xeon).", "NumPy and SciPy, dipolar sum over the spin density: 2 s on 4 vCPUs (Intel Xeon).", "r²SCAN single point with force-theorem magnetic anisotropy, continued from the converged state, 2 runs (8 atoms, 392 k-points, spin-polarised): 36 s and 2.8 min (3,136-point k-mesh for the non-self-consistent bands) on 4 vCPUs (Intel Xeon).", "Together these used 15 vCPU-minutes."]}}